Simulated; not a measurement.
{"formula": "Rb4PuF10", "space_group": "P4/m", "property": "magnetic ground state among collinear orders", "method": {"name": "r²SCAN", "program": "dft", "known_error": "On compounds of Ce, Yb and the actinides in our tests, it told rightly whether a magnet has a net moment or is an antiferromagnet in 29 of 41, and gave moments to 30 of 43 that have no magnetic order."}, "notes": ["The moments are spins alone, and a site's is that within a sphere whose radius is about 0.4 of its atom's shortest bond.", "A label such as Pu1 counts that element's sites, in the structure's order.", "The values with spin–orbit coupling rest on a further run, with no atom moved and the spins started along c. All the others leave it out. A small change in an actinide's spin doesn't show that the coupling matters little.", "A partly filled 5f shell has several states in r²SCAN, and a calculation can end in one that is up to 0.1 eV per atom above the lowest, with another gap and another ranking of the magnetic orders. An order of the 5f electrons can distort a crystal far more here than it really does: in our tests it strained a cubic one by 3.5%.", "The moments on plutonium are the spins alone, without the orbital moment, which opposes the spin and is usually as large or larger. The real moments on plutonium, and their order, may be quite different, or they may vanish.", "r²SCAN puts the filled 5f levels of plutonium too high and the empty ones too low, so the real gap may be much wider than r²SCAN's, as it was by 1.5 to 2 eV in our tests of three dioxides.", "With spin–orbit coupling a gap in r²SCAN is usually too narrow, so it needn't be nearer the real one than the gap without."], "caution": "Some of these results are doubtful; see the notes after them.", "values": {"magnetic_order": "ferromagnetic", "kind_of_order_is_decided_in_this_method": false, "net_moment_μB_per_formula_unit": 2.0, "magnetisation_T": 0.079, "site_moments_μB": {"Pu1": 2.76, "Pu2": 2.77, "F1": -0.48}, "with_spin_orbit": {"sizes_of_spin_moments_μB": {"Pu": 2.62, "F": {"from": 0.01, "to": 0.48}}, "net_spin_moment_μB_per_formula_unit": 1.86}, "without_it_on_the_same_k_points": {"sizes_of_spin_moments_μB": {"Pu": 2.77, "F": {"from": 0.01, "to": 0.48}}, "net_spin_moment_μB_per_formula_unit": 2.0}, "list_of_orders_from_another_structure_or_filling": [{"order": "spins opposed in none of the Pu–Pu pairs at 5.99 Å and all at 7.65 Å", "energy_meV_per_magnetic_atom": -10.2}, {"order": "spins opposed in none of the Pu–Pu pairs at 5.99 Å and half at 7.65 Å", "energy_meV_per_magnetic_atom": -10.2}, {"order": "parallel spins", "energy_meV_per_magnetic_atom": 0}, {"order": "spins opposed in all of the Pu–Pu pairs at 5.99 Å and half at 7.65 Å", "energy_meV_per_magnetic_atom": 76}]}, "structure": {"cell": {"a": 9.883, "c": 6.032}, "sites": [["Rb", "4j", 0.1967, 0.4057, 0], ["Rb", "4k", 0.1293, 0.7258, 0.5], ["Pu", "1a", 0, 0, 0], ["Pu", "1d", 0.5, 0.5, 0.5], ["F", "4i", 0, 0.5, 0.3346], ["F", "8l", 0.0638, 0.1698, 0.2055], ["F", "8l", 0.3425, 0.5875, 0.2901]], "relaxed_in": "r²SCAN", "starting_structure": "a calculated one from the Alexandria database"}, "ground_state": {"method": "r²SCAN", "program": "dft", "energy_above_hull_meV_per_atom": 19}, "notes_on_the_results": {"notes": ["By their coarse meshes of k-points, the list's energies can be several meV off.", "The runs in the list of orders had another structure, spin state or filling of the orbitals than the ground state, so their energies don't measure the coupling of its spins.", "The crystal's relaxation began in space group I4/m with 15 atoms in the primitive cell, and didn't keep that symmetry.", "The magnetic order is undecided, since the lowest states are too close to rank with confidence. One of them has a net moment of 1.0 μB per formula unit, and the values are for another.", "This is the lowest state found from seven collinear starts. The list's distances and energies, per Pu, are from rougher runs with fewer k-points, on the structure to which parallel spins first relaxed. With the two compared states relaxed and with the full k-points, the best other state lies 0.2 meV per Pu higher. The list leaves out the state without moments, which lies at +2256.", "Parallel spins gain 314 meV per Pu on leaving the crystal's symmetry, under which the electrons share a degenerate level's orbitals equally. That comes from filling some of those orbitals rather than others, together with the distortion, and mostly from the filling if the atoms hardly move.", "Spin–orbit coupling, which the search of orders leaves out, splits an f shell's levels by itself, so the real crystal may gain nothing by distorting."]}}